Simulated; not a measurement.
{"material": "amorphous Ge₀.₇Ta₀.₃O₂.₁₅ on Ge", "family": "amorphous insulators on silicon, germanium and other cubic channels", "design": {"channel": "Ge", "host": "Ge", "guest": "Ta", "share": 0.3, "nitrogen": 0}, "what": "one cell of amorphous Ge₀.₇Ta₀.₃O₂.₁₅", "formula": "Ta10Ge24O73", "method": "Quenched from the melt with the learned potential PET-MAD, which also gave the vibrations, and relaxed with its cell in r²SCAN (our DFT code). The gap with vibrations is from one snapshot, so its difference from the gap at rest is noisy. A gap is at Γ. It passes over one filled level for every 20 anions, and up to as many empty ones that are spread over fewer than ten atoms. The optical permittivity is from r²SCAN in VASP.", "check_against_measurements": {"summary": "This method failed its check, against internal photoemission from one group on 12 channels and photoemission from seven groups on silicon. Between channels, a change in the insulator's conduction edge over the channel's valence edge was 0.68 eV off (root mean square), where 0.5 was allowed and predicting no change gives 0.70. A change of insulator was 0.69 eV off for electrons, against 0.64, and 0.87 for holes, against 0.92. Without silica, both were about twice as far off as predicting no change. Against internal photoemission, the conduction edges of insulators other than silica lay 0.5 eV too low on silicon, on average, and 0.5 eV too high on germanium. Barriers for holes were 0.7 eV too high on average, and Al₂O₃'s and HfO₂'s on silicon 0.9 to 2.3 eV too high. Nine of the alloy channels weren't compared, SiGe among them. The channel's gap, which the barrier for electrons subtracts, is unchecked, as are the density, the permittivity and the bonds.", "properties": {}}, "caveats": ["By our own rule, a cell is partly crystallised if its cations' strongest Bragg peak is over half a perfect crystal's. Glassy ones have 0.15 to 0.4 of it, and some lie between.", "The hybrid's gaps of these glasses can miss those of real films by about 2 eV either way. Silica's is 9.9 eV against a measured 8.9 (Afanas'ev and Stesmans, 2000)."], "quench_ps": 13.8, "partly_crystallised": false, "density_g_cm3": 4.689, "optical_permittivity_zz": 2.983, "gap_ev": {"r2scan": 4.255, "hse06": 5.429, "dielectric_dependent_pbe0": 7.069, "dielectric_dependent_pbe0_with_vibrations": 6.558}, "cations": {"Ge": {"anions_around": 4.125, "median_bond_angstrom": 1.75}, "Ta": {"anions_around": 5.6, "median_bond_angstrom": 1.928}}, "largest_force_left_ev_angstrom": 0.059, "structure_from_learned_potential": {"lattice_angstrom": [[11.898, 0.0, 0.0], [0.0, 11.898, 0.0], [0.0, 0.0, 11.898]], "sites_fractional": [["Ta", 0.8044, 0.9699, 0.5637], ["Ta", 0.3524, 0.07, 0.8621], ["Ge", 0.0558, 0.0206, 0.4009], ["O", 0.4614, 0.1437, 0.1337], ["O", 0.3426, 0.5094, 0.8019], ["Ta", 0.2026, 0.4871, 0.872], ["O", 0.9502, 0.2669, 0.1767], ["Ge", 0.594, 0.6729, 0.171], ["O", 0.0993, 0.8272, 0.7613], ["O", 0.6488, 0.0295, 0.5815], ["O", 0.6757, 0.7476, 0.2655], ["O", 0.861, 0.1821, 0.8686], ["O", 0.7853, 0.5605, 0.9268], ["O", 0.2826, 0.0108, 0.9972], ["O", 0.694, 0.42, 0.518], ["O", 0.9279, 0.9092, 0.9084], ["O", 0.0377, 0.6971, 0.1377], ["O", 0.8891, 0.4609, 0.2963], ["O", 0.5024, 0.9773, 0.9599], ["Ge", 0.7891, 0.6424, 0.8078], ["O", 0.4615, 0.6224, 0.2031], ["Ge", 0.8881, 0.2071, 0.7241], ["O", 0.2344, 0.1576, 0.813], ["O", 0.0935, 0.1596, 0.4379], ["O", 0.2695, 0.9748, 0.2414], ["O", 0.8915, 0.0708, 0.0721], ["Ge", 0.1362, 0.5915, 0.124], ["Ge", 0.9549, 0.8342, 0.7879], ["O", 0.3826, 0.8945, 0.5416], ["Ge", 0.8032, 0.451, 0.613], ["Ge", 0.011, 0.8336, 0.1837], ["O", 0.285, 0.3829, 0.9816], ["O", 0.6604, 0.1461, 0.7892], ["O", 0.424, 0.1952, 0.9371], ["O", 0.8723, 0.8499, 0.1385], ["O", 0.7104, 0.3511, 0.919], ["Ge", 0.9263, 0.5488, 0.408], ["O", 0.308, 0.7128, 0.6905], ["O", 0.103, 0.3704, 0.3395], ["Ta", 0.5814, 0.8317, 0.9113], ["Ge", 0.1132, 0.7286, 0.41], ["O", 0.0303, 0.827, 0.3318], ["O", 0.0619, 0.4645, 0.122], ["O", 0.925, 0.691, 0.7913], ["Ge", 0.4246, 0.3266, 0.3428], ["Ge", 0.722, 0.2063, 0.9066], ["O", 0.2931, 0.7844, 0.1081], ["Ge", 0.0032, 0.3919, 0.2341], ["O", 0.4625, 0.7456, 0.8518], ["O", 0.1647, 0.1881, 0.2089], ["Ge", 0.1067, 0.2175, 0.8517], ["O", 0.4731, 0.4479, 0.4071], ["O", 0.2486, 0.5902, 0.2154], ["O", 0.4441, 0.1046, 0.7257], ["O", 0.5417, 0.2351, 0.3372], ["Ta", 0.33, 0.9178, 0.3819], ["Ge", 0.5825, 0.0506, 0.0641], ["O", 0.1782, 0.5943, 0.9821], ["O", 0.2521, 0.7515, 0.366], ["O", 0.095, 0.926, 0.0991], ["O", 0.3071, 0.2644, 0.4083], ["O", 0.7039, 0.7598, 0.8383], ["O", 0.8639, 0.8896, 0.6835], ["Ta", 0.4164, 0.843, 0.683], ["O", 0.0057, 0.0342, 0.2627], ["Ge", 0.5111, 0.1063, 0.2724], ["Ge", 0.3421, 0.7083, 0.2308], ["O", 0.5188, 0.398, 0.0256], ["O", 0.424, 0.8188, 0.2979], ["O", 0.083, 0.1714, 0.9878], ["O", 0.6648, 0.1682, 0.0339], ["O", 0.5015, 0.5001, 0.6324], ["Ge", 0.158, 0.7097, 0.6908], ["O", 0.9309, 0.9832, 0.4711], ["Ge", 0.7087, 0.7257, 0.4071], ["Ge", 0.5798, 0.059, 0.7054], ["O", 0.0319, 0.1826, 0.731], ["Ge", 0.5714, 0.5008, 0.5021], ["O", 0.1786, 0.9499, 0.4436], ["Ge", 0.1746, 0.2418, 0.3471], ["O", 0.7509, 0.5694, 0.6858], ["O", 0.1051, 0.365, 0.8474], ["O", 0.8373, 0.3442, 0.7051], ["O", 0.5582, 0.9151, 0.7525], ["Ta", 0.4005, 0.3045, 0.0519], ["O", 0.6625, 0.5519, 0.1186], ["O", 0.7011, 0.9465, 0.9928], ["Ta", 0.4619, 0.6009, 0.748], ["O", 0.0614, 0.5961, 0.3733], ["O", 0.8417, 0.6659, 0.4184], ["O", 0.4341, 0.0391, 0.3758], ["O", 0.7299, 0.8512, 0.4789], ["O", 0.5691, 0.5515, 0.8565], ["O", 0.1354, 0.5796, 0.7549], ["O", 0.6025, 0.6349, 0.4532], ["Ge", 0.2452, 0.9237, 0.1068], ["O", 0.5136, 0.7172, 0.6497], ["O", 0.5823, 0.7582, 0.0495], ["Ge", 0.8453, 0.9416, 0.0262], ["O", 0.1011, 0.7303, 0.5561], ["O", 0.3296, 0.9254, 0.7871], ["O", 0.9258, 0.4801, 0.5378], ["Ta", 0.6506, 0.4843, 0.9744], ["O", 0.6093, 0.0142, 0.2073], ["O", 0.3756, 0.3448, 0.2059], ["Ta", 0.0257, 0.1354, 0.1339], ["O", 0.8402, 0.1169, 0.6232]]}, "structure_after_r2scan": {"lattice_angstrom": [[11.917, 0.093, -0.174], [0.093, 11.981, 0.044], [-0.174, 0.044, 11.712]], "sites_fractional": [["Ta", 0.8056, 0.975, 0.5509], ["Ta", 0.3408, 0.0534, 0.8755], ["Ge", 0.0603, 0.0096, 0.3913], ["O", 0.4592, 0.1432, 0.1332], ["O", 0.3501, 0.5202, 0.8065], ["Ta", 0.2098, 0.486, 0.8659], ["O", 0.9333, 0.2778, 0.188], ["Ge", 0.6004, 0.6613, 0.175], ["O", 0.1009, 0.8352, 0.764], ["O", 0.6483, 0.0275, 0.5848], ["O", 0.6997, 0.7248, 0.2624], ["O", 0.8234, 0.1509, 0.8411], ["O", 0.793, 0.5578, 0.9359], ["O", 0.2708, 0.0126, 0.0124], ["O", 0.7003, 0.4329, 0.5188], ["O", 0.9246, 0.9291, 0.8959], ["O", 0.0271, 0.6714, 0.1312], ["O", 0.8938, 0.4799, 0.3086], ["O", 0.4946, 0.9705, 0.9707], ["Ge", 0.7987, 0.6447, 0.8185], ["O", 0.4682, 0.6224, 0.2145], ["Ge", 0.8761, 0.2042, 0.7122], ["O", 0.2226, 0.14, 0.8158], ["O", 0.1376, 0.1277, 0.437], ["O", 0.2491, 0.9691, 0.2493], ["O", 0.8878, 0.0797, 0.0683], ["Ge", 0.1386, 0.5761, 0.1311], ["Ge", 0.9569, 0.8412, 0.7858], ["O", 0.3685, 0.8988, 0.5469], ["Ge", 0.8116, 0.4588, 0.6167], ["Ge", 0.0043, 0.8094, 0.1671], ["O", 0.2878, 0.3713, 0.9741], ["O", 0.6067, 0.1823, 0.7745], ["O", 0.4202, 0.1825, 0.9266], ["O", 0.8691, 0.8446, 0.1181], ["O", 0.7255, 0.3503, 0.9151], ["Ge", 0.9407, 0.5628, 0.424], ["O", 0.3125, 0.7228, 0.6941], ["O", 0.0841, 0.3506, 0.3695], ["Ta", 0.5907, 0.8318, 0.9203], ["Ge", 0.117, 0.7507, 0.4147], ["O", 0.0197, 0.8229, 0.3156], ["O", 0.0753, 0.4469, 0.1432], ["O", 0.9308, 0.7, 0.8038], ["Ge", 0.4325, 0.3327, 0.3377], ["Ge", 0.6999, 0.211, 0.8894], ["O", 0.301, 0.7825, 0.111], ["Ge", 0.9976, 0.394, 0.2537], ["O", 0.4689, 0.7539, 0.8556], ["O", 0.1583, 0.2055, 0.2044], ["Ge", 0.1044, 0.2208, 0.8451], ["O", 0.4817, 0.4513, 0.4046], ["O", 0.256, 0.5859, 0.2188], ["O", 0.4271, 0.0505, 0.712], ["O", 0.5425, 0.2315, 0.3445], ["Ta", 0.3311, 0.9115, 0.3841], ["Ge", 0.5806, 0.052, 0.0645], ["O", 0.1792, 0.5768, 0.9882], ["O", 0.2578, 0.7489, 0.364], ["O", 0.0905, 0.8963, 0.0862], ["O", 0.3121, 0.2782, 0.3992], ["O", 0.7135, 0.7607, 0.8503], ["O", 0.8672, 0.8952, 0.6731], ["Ta", 0.4186, 0.8649, 0.6954], ["O", 0.0134, 0.0449, 0.2527], ["Ge", 0.5101, 0.1064, 0.2757], ["Ge", 0.3458, 0.7043, 0.2367], ["O", 0.5238, 0.3867, 0.9966], ["O", 0.4285, 0.8193, 0.3048], ["O", 0.0679, 0.1921, 0.9845], ["O", 0.6499, 0.1713, 0.0205], ["O", 0.502, 0.5186, 0.6285], ["Ge", 0.1636, 0.7186, 0.6959], ["O", 0.9336, 0.9853, 0.4607], ["Ge", 0.7164, 0.7269, 0.4106], ["Ge", 0.5747, 0.0584, 0.7048], ["O", 0.0184, 0.1786, 0.7322], ["Ge", 0.576, 0.5118, 0.5015], ["O", 0.1613, 0.909, 0.4447], ["Ge", 0.1787, 0.2383, 0.3501], ["O", 0.7609, 0.5744, 0.693], ["O", 0.1191, 0.3639, 0.8222], ["O", 0.8345, 0.3443, 0.7065], ["O", 0.5749, 0.9184, 0.7657], ["Ta", 0.4101, 0.2982, 0.0413], ["O", 0.6543, 0.5361, 0.1183], ["O", 0.6992, 0.9546, 0.9927], ["Ta", 0.4607, 0.6177, 0.7448], ["O", 0.069, 0.6115, 0.3797], ["O", 0.8462, 0.6702, 0.4528], ["O", 0.4282, 0.037, 0.3716], ["O", 0.7282, 0.8618, 0.463], ["O", 0.5757, 0.5611, 0.8529], ["O", 0.1396, 0.5884, 0.7575], ["O", 0.6037, 0.6467, 0.455], ["Ge", 0.2348, 0.9132, 0.113], ["O", 0.5107, 0.7381, 0.6509], ["O", 0.5909, 0.7537, 0.058], ["Ge", 0.8469, 0.9519, 0.0177], ["O", 0.098, 0.7272, 0.5616], ["O", 0.3174, 0.9079, 0.8106], ["O", 0.9381, 0.4815, 0.5496], ["Ta", 0.6553, 0.4816, 0.9674], ["O", 0.6137, 0.021, 0.2114], ["O", 0.397, 0.3526, 0.194], ["Ta", 0.0152, 0.1566, 0.1336], ["O", 0.8357, 0.1286, 0.5951]]}, "run_times": ["r²SCAN and HSE06 on the channel's crystal in our DFT code (8 atoms): 44 s on 16 vCPUs (Intel Xeon).", "melt, quench and vibrations of the glass with PET-MAD, 6 runs (107 atoms): 1,189 to 2,142 s each on 4 vCPUs (AMD EPYC, Intel Xeon).", "r²SCAN relaxation of the glass in our DFT code, 6 runs (107 atoms): 182 to 937 s each on 16 vCPUs (AMD EPYC, Intel Xeon).", "levels of the glass in our DFT code, once with HSE06 and twice with dielectric-dependent PBE0, 6 runs (107 atoms): 372 to 772 s each on 16 vCPUs (AMD EPYC, Intel Xeon).", "melt and quench of the insulator on the channel with PET-MAD, 10 runs (230 atoms): 1,084 to 1,915 s each on 16 vCPUs (AMD EPYC).", "r²SCAN relaxation of the stack in our DFT code, 10 runs (230 atoms): 247 to 568 s each on 16 vCPUs (Intel Xeon)."]}